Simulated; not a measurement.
{"formula": "RbGdBeTe3", "space_group": "Cmcm", "property": "effective masses", "method": {"name": "r²SCAN+rVV10 without spin–orbit coupling or phonons, as the bare bands' conductivity masses, averaged over each edge's carriers at 300 K", "program": "The DFT code and BoltzTraP2 26.3.1", "known_error": "We have no test on magnets, whose masses depend strongly on the functional."}, "notes": ["A carrier's mass is the harmonic mean over directions.", "The distance to the next band is the least at one k-point, among the states within 0.1 eV of the edge.", "Spin–orbit coupling on its heavy atoms can change the masses markedly.", "The moments are held in their order, which a real crystal may have lost at 300 K. Another order, even of nearly the same energy, can halve or double a heavy mass.", "The remaining notes are on the crystal's structure and ground state.", "The gap in r²SCAN+rVV10 is typically 20 to 30% too narrow, by our tests.", "With spin–orbit coupling a gap in r²SCAN+rVV10 is usually too narrow, so it needn't be nearer the real one than the gap without.", "r²SCAN+rVV10 can choose the wrong magnetic order, or give one to a crystal that really has none."], "caution": "The crystal's structure or ground state is in some doubt; see the notes after the results.", "structure": {"cell": {"a": 4.308, "b": 15.932, "c": 11.641}, "sites": [["Rb", "4c", 0, 0.2592, 0.25], ["Gd", "4a", 0, 0, 0], ["Be", "4c", 0, 0.5406, 0.25], ["Te", "4c", 0, 0.9433, 0.25], ["Te", "8f", 0, 0.3732, 0.5741]], "relaxed_in": "r²SCAN+rVV10", "starting_structure": "a calculated one from the Open Quantum Materials Database"}, "values": {"electron_mass_mₑ": 0.74, "electron_masses_by_direction_mₑ": {"along a": 0.42, "along b": 1.2, "along c": 1.2}, "electron_density_of_states_mass_mₑ": 0.75, "effective_density_of_conduction_states_at_300_K_per_cm3": 1.6e+19, "distance_to_the_next_conduction_band_of_its_spin_eV": 0.12, "hole_mass_mₑ": 0.52, "hole_masses_by_direction_mₑ": {"along a": 0.2, "along b": 2.4, "along c": 3.0}, "hole_density_of_states_mass_mₑ": 0.98, "effective_density_of_valence_states_at_300_K_per_cm3": 2.4e+19, "distance_to_the_next_valence_band_of_its_spin_eV": 0.0}, "ground_state": {"method": "r²SCAN+rVV10", "program": "dft", "energy_above_hull_meV_per_atom": 44, "magnetic_order": "antiferromagnetic"}, "notes_on_the_results": {"notes": ["The magnetic cell is twice as large as the crystal's primitive cell. That folds the bands, so the next band can be the same one, brought from another wavevector.", "The remaining notes are on the crystal's structure and ground state.", "The ground state's band edges weren't searched for again with spin–orbit coupling, so its gap with that may be too wide."]}, "run_times": {"this_property": ["r²SCAN+rVV10 single point with band energies, 6 runs (24 atoms, 72 k-points, spin-polarised): from 58 s (bands at 26 k-points) to 7.7 min (bands at 320 k-points) on 16 vCPUs (Intel Xeon), summing to 26 min.", "BoltzTraP2, band interpolation and Boltzmann transport (24 atoms, 40 bands, 675 irreducible k-points): 18 s on 4 vCPUs (AMD EPYC).", "Together these used 6.9 vCPU-hours."]}}